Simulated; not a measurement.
{"formula": "LaRh2In4", "space_group": "Pnma", "property": "orbital make-up of the electronic states", "method": {"name": "r²SCAN, with Löwdin's projections of the states", "program": "our DFT code", "known_error": "In our tests on 61 crystals, our DFT code and VASP agreed within 0.05 eV on a centre and 1 point on a share nine times in ten, but another choice of orbitals often changes a share by 10 to 60% of itself, and typically moves a centre by 0.1 eV, or by 0.3 for an early metal's d and 0.7 for a metal's p."}, "notes": ["Our DFT code projects the states on free atoms' orbitals, made orthogonal by Löwdin's method, and our own script averages over energy, so counts and shares are approximate.", "A shell's centre is the mean energy of the middle 80% of its filled states, over all its element's atoms, and its marks are the means around their 10% and 90% points. Its count includes its share of the bonds, so a formally empty shell has one too.", "Energies are from the Fermi level, and states are counted down to −12 eV, or −17 for La 5d, In 5s and In 5p. A shell may have gaps between its marks, so its centre is a mean and needn't be a level. Weight in a distant band can pull a mark far out, and the centre too.", "Densities of states are of both spins, and are converged to about 5%, except beside narrow peaks and in dips. Those at the Fermi level are averaged over about 0.1 eV, so beside a steep edge they take in its tail.", "The rest of the states lies in shells that aren't named, such as most elements' outer s, or in no orbital, as between the atoms. Most metals' empty p shells aren't projected on, so their neighbours' counts and shares take in part of that weight.", "The d shell of La is wide enough to take in part of the neighbours' states, so its weight in the filled states and at the Fermi level can be too high.", "The f shell of La is empty in the free atom, so its count is mixed in from other states, and its weight in the filled states and at the Fermi level depends much on the projection.", "These states are calculated without spin–orbit coupling, which would split In 5p."], "values": {"filled_shells": {"La 5d": {"electrons_per_atom": 2.3, "centre_eV": -2.3, "lower_mark_eV": -6.0, "upper_mark_eV": -0.3}, "La 4f": {"electrons_per_atom": 0.2, "centre_eV": -1.44, "lower_mark_eV": -3.8, "upper_mark_eV": -0.2}, "Rh 4d": {"electrons_per_atom": 8.5, "centre_eV": -1.99, "lower_mark_eV": -3.5, "upper_mark_eV": -0.9}, "In 5s": {"electrons_per_atom": 1.1, "centre_eV": -5.61, "lower_mark_eV": -7.9, "upper_mark_eV": -2.1}, "In 5p": {"electrons_per_atom": 1.9, "centre_eV": -2.8, "lower_mark_eV": -6.5, "upper_mark_eV": -0.4}}, "states_at_the_fermi_level_per_eV_per_atom": 0.61, "mean_states_per_eV_per_atom_in_ranges_from_the_fermi_level": {"−1.5 to 0 eV": 0.74, "−0.3 to 0 eV": 0.67, "0 to 0.3 eV": 0.47, "0 to 1.5 eV": 0.4}, "shares_at_the_fermi_level_percent": {"In 5p": 41, "Rh 4d": 29, "La 5d": 19, "In 5s": 5, "La 4f": 2, "the rest": 4}, "states_at_the_fermi_level_per_eV_per_atom_of_its_element": {"La 5d": 0.81, "La 4f": 0.09, "Rh 4d": 0.61, "In 5s": 0.051, "In 5p": 0.44}}, "structure": {"cell": {"a": 18.462, "b": 4.572, "c": 7.179}, "sites": [["La", "4c", 0.1395, 0.25, 0.0322], ["Rh", "4c", 0.2172, 0.25, 0.5406], ["Rh", "4c", 0.4606, 0.25, 0.7462], ["In", "4c", 0.0704, 0.25, 0.5], ["In", "4c", 0.3063, 0.25, 0.2404], ["In", "4c", 0.3144, 0.25, 0.8347], ["In", "4c", 0.4661, 0.25, 0.3481]], "relaxed_in": "r²SCAN", "starting_structure": "a calculated one from the Alexandria database"}, "ground_state": {"method": "r²SCAN", "program": "our DFT code", "energy_above_hull_meV_per_atom": 43, "magnetic_order": "none"}, "notes_on_the_results": {"notes": ["Within 1.5 eV of the Fermi level the density of states, per eV and atom and averaged over about 0.1 eV, is highest (1.44) at the lower end of that range. Within 1.5 eV of the Fermi level it is lowest (0.27) at +1.45 eV."]}, "run_times": {"this_property": ["Our DFT code, r²SCAN single point with density of states (28 atoms, 120 k-points, 504-point k-mesh for the density of states): 6.1 min on 16 vCPUs (Intel Xeon)."]}}